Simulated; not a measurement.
{"formula": "Ba3Mg2Zn4", "space_group": "C2/m", "property": "relaxed structure and formation energy", "method": {"name": "r²SCAN", "program": "dft", "known_error": "On alloys and other crystals with few anions or none in our tests, it missed measured formation enthalpies by 0.05 eV per atom and volumes by 1.5% on average. Its competing phases and elements may have used any of our builds. Put on one zero, their energies agreed within 0.13 meV per atom in nine of ten, but about one magnetic run in fifty ended in another state."}, "notes": ["A learned potential took the relaxation's first steps, and DFT finished it. No distortion of lower symmetry was looked for, except any that an order of spins or orbitals brings, so the crystal may be unstable against one.", "The hull is built from a list of measured and predicted phases of these elements, in the same method. Most of those were relaxed by a learned potential and then loosely by DFT, which in a few left the potential's cell as it was.", "The states at the Fermi level are averaged over about 0.1 eV.", "A label such as Ba1 counts that element's sites, in the structure's order.", "The formation energy is relative to bcc Ba, hcp Mg and hcp Zn."], "structure": {"cell": {"a": 13.544, "b": 4.68, "c": 9.389, "beta": 112.55}, "sites": [["Ba", "2a", 0, 0, 0], ["Ba", "4i", 0.383, 0, 0.306], ["Mg", "4i", 0.3156, 0, 0.6502], ["Zn", "4i", 0.0973, 0, 0.42], ["Zn", "4i", 0.2654, 0, 0.9378]], "relaxed_in": "r²SCAN", "before_relaxation": {"source": "a calculated one from the Alexandria database", "space_group": "C2/m", "cell": {"a": 13.422, "b": 4.701, "c": 9.621, "beta": 112.63}, "sites": [["Ba", "2a", 0, 0, 0], ["Ba", "4i", 0.3804, 0, 0.3051], ["Mg", "4i", 0.3183, 0, 0.6506], ["Zn", "4i", 0.0947, 0, 0.4213], ["Zn", "4i", 0.2695, 0, 0.9361]]}}, "values": {"formation_energy_eV_per_atom": -0.127, "energy_above_hull_meV_per_atom": 57, "cohesive_energy_eV_per_atom": 1.84, "band_gap_eV": 0.0, "states_at_fermi_level_per_eV_per_atom": 0.68, "unenhanced_sommerfeld_coefficient_mJ_per_K2_per_mol_of_atoms": 1.59, "density_g_per_cm3": 4.36, "volume_Å3_per_atom": 30.54, "magnetic_order": "none", "dimensions_of_bonding": 3, "is_polar": false, "nearest_neighbours_Å": {"Zn–Zn": 2.72, "Mg–Zn": 2.81, "Ba–Zn": 3.2}, "neighbours": {"Ba1": "8 Zn (2 at 3.65, 4 at 3.81 and 2 at 3.86 Å), 4 Mg at 4.03 Å and 6 Ba (4 at 4.44 and 2 at 4.68 Å)", "Ba2": "7 Zn at 3.20 to 3.56 Å, 4 Mg (1 at 3.68, 2 at 3.71 and 1 at 3.94 Å) and 1 Ba at 3.80 Å", "Mg": "4 Zn (2 at 2.81, 1 at 2.92 and 1 at 3.03 Å), 2 Mg at 3.57 Å and 6 Ba at 3.68 to 4.03 Å", "Zn1": "3 Mg (2 at 2.81 and 1 at 2.92 Å), 5 Ba (2 at 3.41, 2 at 3.56 and 1 at 3.65 Å) and 1 Zn at 3.50 Å", "Zn2": "2 Zn at 2.72 Å (119° apart), 1 Mg at 3.03 Å and 6 Ba (3 at 3.20 to 3.35 and 3 at 3.81 to 3.86 Å)"}, "lowest_mixture_of_other_formulas": [{"formula": "Ba2Zn3", "space_group": "Immm", "share_of_atoms": 0.476, "formation_energy_eV_per_atom": -0.215, "structure_is_from": "Alexandria"}, {"formula": "BaMg2", "space_group": "P6_3/mmc", "share_of_atoms": 0.333, "formation_energy_eV_per_atom": -0.097, "structure_is_from": "the Materials Project"}, {"formula": "BaZn5", "space_group": "Cmcm", "share_of_atoms": 0.191, "formation_energy_eV_per_atom": -0.26, "structure_is_from": "the Materials Project"}], "energy_above_that_mixture_meV_per_atom": 57}, "notes_on_the_results": {"notes": ["Another structure of this formula, one from Alexandria in space group C2/m too but with its atoms arranged differently, lies 28 meV per atom below the crystal. That structure has a formation energy of −0.156 eV per atom and 30.9 Å³ per atom, and is listed with 9 atoms in its primitive cell. On its own mesh of k-points, that structure's gap is zero in r²SCAN.", "No lower state came from starting with parallel spins."]}, "run_times": {"relaxation_and_ground_state": ["The learned potential PET-MAD, first guess at the structure, which DFT may not use (9 atoms): 12 s on 4 vCPUs (AMD EPYC).", "r²SCAN single point, 2 runs (9 atoms): 15 s (120 k-points, light settings) and 62 s (36 k-points, spin-polarised) on 4 vCPUs (Intel Xeon).", "r²SCAN single point, 3 runs (9 atoms): from 10 s (392 k-points) to 12 s (120 k-points, spin-polarised, light settings) on 16 vCPUs (Intel Xeon), summing to 33 s.", "r²SCAN relaxation (9 atoms, 144 k-points, 7 steps): 13 s on 16 vCPUs (AMD EPYC).", "r²SCAN single point with band energies (9 atoms, 200 k-points, bands at 239 k-points): 14 s on 16 vCPUs (Intel Xeon).", "Together these used 22 vCPU-minutes."]}}